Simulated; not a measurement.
{"material": "amorphous Si₄₅Al₂₃Zn₂₁Ba₁₁ oxide", "family": "silicate glasses and oxynitrides", "design": {"base": "Si", "second": "Al", "second_percent": 23, "third": "Zn", "third_percent": 21, "fourth": "Ba", "fourth_percent": 11, "nitrogen": 0}, "nominal_atomic_percent": {"Al": 8.97, "Ba": 4.29, "O": 61.01, "Si": 17.54, "Zn": 8.19}, "method": "One cell of this glass, which learned potentials quenched from the melt and DFT then relaxed. One cell's values scatter about the glass's. Springs kept the hot anions from pairing. So fast a quench leaves more disorder than a real glass has, and the composition may really crystallise or unmix. VASP then calculated the cells in r²SCAN+rVV10 at one k-point, without spin. A cell counts as relaxed if no force is over 0.15 eV/Å. A learned potential proposes how the ions follow a strain or a field, and directions in which it slides are pinned. That can leave one cell's modulus a fifth too high. The moduli are Voigt's averages, an upper bound. Neighbours are counted within 1.32 times the cation's usual distance to its three nearest anions, and their means are over the cations. The mean bond length averages each kind of bond's median. The formation energy is from the elements' crystals and molecules, whose runs had their own cutoff and k-meshes, with no correction. The electrons' responses are plain r²SCAN's. The spectrum is of independent electrons on a finer mesh, with the empty bands raised by HSE06's shift. Tauc's line is fitted where α is 30,000 to 200,000 per cm, and no gap is given where it ends well below the cells' lowest transitions. The index is at 633 nm, from ε∞ in a finite field, with that spectrum's dispersion.", "check_against_measurements": {"summary": "Against measurements on dense films and bulk glasses of oxides and oxynitrides, this method's mean error, and its root-mean-square error in a change, were: density 1% low and 5% (45 cases); Young's modulus 18% low and 21% (29 cases); index 1% high and 3% (34 cases); dielectric constant κ 3% low and 37% (76 cases); Tauc gap 13% low and 23% (31 cases, and 1 with no value). Over amorphous materials of all sorts, they were 1% high and 2% for 50 bond lengths, and 1% high and 13% for 53 coordination numbers. No formation energy or thermal conductivity was compared.", "properties": {"density": {"bar": "met", "least_change_taken_as_resolved": "12%"}, "Young's modulus": {"bar": "missed, with an error in a change of 21% (23% among films), against a bar of 11% and 64% for predicting no change", "least_change_taken_as_resolved": "26%"}, "refractive index": {"bar": "missed, with an error in a change of 4.1% among films, against a bar of 3.5% and 19% for predicting no change", "least_change_taken_as_resolved": "7%"}, "dielectric constant κ": {"bar": "missed, with an error in a change of 37% (45% among films), against a bar of 15% and 90% for predicting no change", "least_change_taken_as_resolved": "57%"}, "Tauc gap": {"bar": "missed, with an error in a change of 23%, against a bar of 9% and 39% for predicting no change", "least_change_taken_as_resolved": "26%"}, "mean bond length": {"bar": "missed, with an error in a change of 2.7% among films, against a bar of 2% and 22% for predicting no change", "least_change_taken_as_resolved": "4%"}, "mean coordination number": {"bar": "missed, with an error in a change of 13% (15% among films), against a bar of 10% and 69% for predicting no change", "least_change_taken_as_resolved": "17%"}}}, "atoms_in_the_cell": {"Al": 10, "Ba": 4, "O": 63, "Si": 18, "Zn": 8}, "density_g_per_cm3": 3.166, "youngs_modulus_gpa": 66.087, "mean_coordination": 4.375, "mean_bond_length_angstrom": 1.913, "formation_energy_ev_per_atom": -2.848, "static_dielectric_constant": 6.775, "refractive_index": 1.587, "tauc_gap_ev": 5.229, "bulk_modulus_gpa": 50.583, "shear_modulus_gpa": 25.77, "electronic_dielectric_constant": 2.482, "hse06_gap_between_levels_at_gamma_ev": 5.122, "failures": [], "structure_from_the_learned_potential": {"cubic_cell_side_angstrom": 11.465, "positions_angstrom": {"Al": [[9.278, 6.395, 7.124], [9.606, 5.724, 10.208], [3.574, 1.598, 9.168], [0.626, 10.255, 7.146], [3.466, 0.102, 4.224], [1.103, 6.966, 2.965], [0.706, 2.928, 0.67], [7.714, 4.369, 6.407], [2.49, 0.568, 1.857], [3.478, 9.593, 8.42]], "Ba": [[8.632, 9.312, 4.061], [9.428, 0.924, 1.25], [6.427, 7.337, 9.412], [9.117, 1.25, 7.574]], "O": [[2.224, 5.98, 3.94], [8.472, 9.746, 0.018], [6.533, 4.605, 9.843], [4.089, 3.759, 0.643], [6.115, 8.532, 0.042], [4.732, 10.16, 7.366], [8.235, 6.399, 11.078], [6.994, 10.129, 2.186], [3.453, 2.251, 7.562], [9.196, 4.108, 9.722], [2.411, 6.113, 6.598], [10.825, 9.272, 7.892], [6.384, 5.761, 1.369], [0.625, 10.587, 5.412], [1.535, 4.537, 0.017], [6.914, 1.364, 3.657], [3.683, 8.348, 5.717], [6.965, 11.109, 9.775], [3.953, 7.665, 8.211], [10.745, 10.748, 3.097], [1.991, 11.004, 3.267], [4.716, 10.505, 4.73], [9.497, 4.79, 6.319], [9.79, 6.586, 8.715], [4.057, 0.889, 2.729], [10.796, 5.91, 11.449], [8.044, 7.837, 1.79], [0.494, 4.797, 5.561], [7.678, 2.1, 9.978], [10.85, 3.594, 1.593], [7.436, 6.114, 6.826], [8.771, 5.232, 2.022], [7.136, 3.671, 4.988], [6.841, 6.591, 4.278], [2.62, 1.232, 5.315], [3.807, 5.418, 10.272], [0.877, 10.114, 10.394], [8.911, 10.496, 6.467], [9.964, 3.911, 3.931], [2.981, 11.356, 9.296], [2.956, 3.818, 5.386], [11.086, 6.047, 2.941], [10.816, 2.453, 5.943], [0.829, 8.587, 3.598], [6.684, 1.052, 0.608], [1.883, 9.28, 7.798], [3.361, 9.118, 10.185], [1.573, 6.91, 1.262], [7.55, 3.382, 7.774], [5.297, 3.553, 3.263], [6.278, 8.538, 5.949], [0.035, 1.616, 11.253], [1.267, 6.924, 10.092], [9.208, 7.948, 6.383], [5.124, 1.54, 9.883], [0.358, 0.411, 7.795], [1.95, 2.232, 1.766], [5.022, 2.101, 5.414], [8.374, 9.176, 8.772], [2.803, 11.102, 0.501], [5.005, 6.207, 6.266], [9.594, 11.357, 9.774], [2.673, 2.8, 10.075]], "Si": [[3.068, 4.111, 10.885], [7.702, 3.615, 9.397], [7.915, 6.327, 1.18], [3.681, 7.071, 6.723], [2.044, 5.177, 5.304], [4.87, 9.463, 5.931], [2.455, 10.434, 10.587], [0.89, 6.165, 0.03], [3.551, 2.433, 6.007], [10.622, 3.937, 5.387], [10.246, 4.756, 2.546], [7.252, 9.088, 0.975], [8.387, 10.337, 9.97], [6.383, 6.904, 5.753], [0.597, 10.166, 3.794], [6.501, 1.063, 10.487], [6.14, 2.581, 4.31], [9.281, 9.25, 7.375]], "Zn": [[5.6, 4.722, 11.445], [0.555, 8.5, 9.252], [0.049, 0.388, 9.804], [3.762, 2.921, 2.308], [3.167, 7.171, 9.995], [6.025, 0.338, 2.265], [6.198, 5.218, 3.202], [0.783, 1.204, 6.049]]}}, "structure_relaxed_by_dft": {"cubic_cell_side_angstrom": 11.442, "positions_angstrom": {"Al": [[9.295, 6.369, 7.147], [9.59, 5.718, 10.179], [3.556, 1.579, 9.141], [0.63, 10.238, 7.14], [3.475, 0.093, 4.21], [1.085, 6.949, 2.96], [0.684, 2.917, 0.694], [7.688, 4.362, 6.409], [2.48, 0.565, 1.855], [3.475, 9.573, 8.396]], "Ba": [[8.712, 9.172, 4.03], [9.362, 0.901, 1.31], [6.387, 7.322, 9.406], [9.08, 1.237, 7.544]], "O": [[2.204, 5.948, 3.912], [8.479, 9.737, 0.01], [6.482, 4.591, 9.836], [4.068, 3.726, 0.626], [6.115, 8.547, 0.059], [4.73, 10.166, 7.357], [8.212, 6.387, 11.038], [7.052, 10.122, 2.213], [3.484, 2.243, 7.545], [9.142, 4.137, 9.623], [2.423, 6.115, 6.565], [10.793, 9.263, 7.867], [6.348, 5.788, 1.377], [0.622, 10.573, 5.406], [1.521, 4.509, 0.026], [6.92, 1.434, 3.587], [3.712, 8.353, 5.682], [6.951, 11.084, 9.736], [3.965, 7.654, 8.176], [10.729, 10.728, 3.08], [1.996, 10.977, 3.267], [4.757, 10.507, 4.714], [9.475, 4.757, 6.358], [9.859, 6.613, 8.719], [4.054, 0.883, 2.715], [10.756, 5.864, 0.001], [8.062, 7.823, 1.771], [0.491, 4.787, 5.57], [7.661, 2.104, 9.983], [10.83, 3.6, 1.63], [7.439, 6.105, 6.86], [8.723, 5.206, 2.01], [7.104, 3.733, 4.959], [6.922, 6.617, 4.295], [2.635, 1.218, 5.305], [3.778, 5.407, 10.25], [0.864, 10.06, 10.37], [8.874, 10.459, 6.425], [9.912, 3.943, 3.957], [2.967, 11.318, 9.271], [2.952, 3.807, 5.377], [11.014, 6.078, 2.955], [10.786, 2.428, 5.921], [0.818, 8.564, 3.605], [6.655, 1.006, 0.608], [1.884, 9.242, 7.773], [3.363, 9.087, 10.162], [1.549, 6.885, 1.259], [7.456, 3.349, 7.747], [5.261, 3.602, 3.25], [6.302, 8.537, 5.979], [0.01, 1.598, 11.26], [1.238, 6.875, 10.058], [9.208, 7.902, 6.37], [5.105, 1.533, 9.863], [0.373, 0.415, 7.787], [1.932, 2.227, 1.78], [5.035, 2.108, 5.383], [8.341, 9.137, 8.744], [2.791, 11.075, 0.497], [5.021, 6.201, 6.216], [9.581, 11.325, 9.708], [2.643, 2.78, 10.034]], "Si": [[3.047, 4.087, 10.848], [7.645, 3.605, 9.362], [7.888, 6.317, 1.165], [3.698, 7.068, 6.681], [2.039, 5.162, 5.288], [4.902, 9.469, 5.923], [2.439, 10.394, 10.565], [0.873, 6.127, 0.031], [3.564, 2.425, 5.989], [10.594, 3.927, 5.403], [10.201, 4.763, 2.56], [7.269, 9.089, 0.982], [8.373, 10.313, 9.932], [6.42, 6.909, 5.765], [0.603, 10.149, 3.79], [6.482, 1.051, 10.464], [6.127, 2.626, 4.271], [9.253, 9.224, 7.346]], "Zn": [[5.574, 4.717, 0.013], [0.504, 8.438, 9.218], [0.046, 0.388, 9.795], [3.744, 2.926, 2.309], [3.133, 7.153, 9.951], [6.004, 0.316, 2.278], [6.21, 5.254, 3.226], [0.788, 1.203, 6.032]]}}, "run_times": ["melt and quench on the learned potential PET-MAD-S 1.6 (with VASP's single points, to correct its pressure), 6 runs (97 to 103 atoms): 3,583 to 6,607 s each on 4 vCPUs (AMD EPYC, Intel Xeon).", "r²SCAN+rVV10 relaxation in VASP, 6 runs (97 to 103 atoms): 527 to 1,697 s each on 16 vCPUs (AMD EPYC, Intel Xeon).", "r²SCAN response to a field in VASP, 4 runs (97 to 103 atoms): 753 to 1,812 s each on 16 vCPUs (AMD EPYC, Intel Xeon).", "r²SCAN+rVV10 force constants in VASP, 4 runs (97 to 103 atoms): 1,330 to 2,499 s each on 16 vCPUs (AMD EPYC).", "r²SCAN+rVV10 elastic constants in VASP, 6 runs (97 to 103 atoms): 1,496 to 2,224 s each on 16 vCPUs (AMD EPYC, Intel Xeon).", "HSE06 levels in VASP, 4 runs (97 to 103 atoms): 154 to 306 s each on 16 vCPUs (AMD EPYC, Intel Xeon).", "r²SCAN optical spectrum in VASP, 4 runs (97 to 103 atoms): 611 to 901 s each on 16 vCPUs (AMD EPYC, Intel Xeon).", "r²SCAN response to a field in VASP (again, by damped steps, as the Born charges had missed their sum rule) (100 atoms): 1,555 s on 16 vCPUs (Intel Xeon)."]}